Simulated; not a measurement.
{"formula": "AgCuCdSiTe4", "space_group": "I-4", "property": "surface energy and band edges", "of": {"face": "(0 0 1)", "terminations": ["AgCu, with 2 Te at 1.46 Å beneath it as cut", "2 Te, with CdSi at 1.55 Å beneath it as cut"]}, "method": {"name": "r²SCAN+rVV10 on a slab", "program": "dft"}, "notes": ["The cut breaks 5.2 Ag–Te (2.75 Å) and 5.2 Cu–Te (2.55 Å) bonds per nm², for the two new faces together.", "The slab's two sides differ, so its energy and stress are their means, and any pair of numbers is in the order of the terminations.", "The slab is bare and stoichiometric. A learned potential (PET-OMat) chose its cut.", "The values leave out spin–orbit coupling.", "The remaining notes are on the crystal's structure and ground state.", "r²SCAN+rVV10 puts Cu's and Ag's filled d levels too high, so such a compound's gap is typically 0.6 to 1.1 eV too narrow, and can close.", "With spin–orbit coupling a gap in r²SCAN+rVV10 is usually too narrow, so it needn't be nearer the real one than the gap without."], "caution": "Some of these results are doubtful; see the notes after them.", "structure": {"cell": {"a": 6.231, "c": 12.021}, "sites": [["Ag", "2a", 0, 0, 0], ["Cu", "2b", 0, 0, 0.5], ["Cd", "2c", 0, 0.5, 0.25], ["Si", "2d", 0, 0.5, 0.75], ["Te", "8g", 0.2151, 0.2581, 0.6214]], "relaxed_in": "r²SCAN+rVV10", "starting_structure": "a calculated one from the Open Quantum Materials Database", "slab": {"atoms": 64, "thickness_A": 24.0, "surface_cell": {"a": 8.81, "b": 8.81, "gamma": 90.0}}}, "values": {"mean_surface_energy_J_per_m2": null, "ionisation_energy_eV": null, "electron_affinity_eV": null}, "ground_state": {"method": "r²SCAN+rVV10", "program": "dft", "energy_above_hull_meV_per_atom": 12, "magnetic_order": "none"}, "notes_on_the_results": {"notes": ["As cut, the slab seems to have an electric field inside, from a polar cut or from charge that passes between its sides, and it wasn't relaxed. Another termination of this face needn't have one. Such a field tilts a slab's levels, and makes its energy depend on its thickness. So its figures are unreliable, and none is given as a value."], "on_the_method": {"known_error": "None applies, since it gives no value."}}, "run_times": {"this_property": ["The learned potential PET-OMat, first guess at the structure, which DFT may not use (8 atoms): 9 s on 4 vCPUs (Intel Xeon).", "The learned potential PET-OMat, screening and relaxations of candidate slabs, 3 runs (at most 128 atoms): from 75 s (1 face) to 5.4 min (14 faces) on 16 vCPUs, summing to 8.1 min.", "r²SCAN+rVV10 single point, 24 runs: from 20 s (32 atoms, 6 k-points, cell with vacuum) to 8.2 min (96 atoms, 25 k-points, cell with vacuum) on 16 vCPUs (AMD EPYC), summing to 47 min.", "r²SCAN+rVV10 single point (8 atoms, 150 k-points): 52 s on 4 vCPUs (AMD EPYC).", "r²SCAN+rVV10 relaxation in a fixed cell, 6 runs (cell with vacuum): from 81 s (32 atoms, 8 k-points, 8 steps) to 3.0 min (64 atoms, 8 k-points, 7 steps) on 16 vCPUs (AMD EPYC), summing to 13 min.", "r²SCAN+rVV10 single point with band energies, 3 runs (bands at 17 k-points, cell with vacuum): from 2.5 min (48 atoms, 15 k-points) to 4.5 min (64 atoms, 12 k-points) on 16 vCPUs (AMD EPYC), summing to 11 min.", "r²SCAN+rVV10 single point with band energies (8 atoms, 75 k-points, bands at 1 k-point): 16 s on 4 vCPUs (AMD EPYC).", "HSE06 single point with band energies (8 atoms, 75 k-points, bands at 1 k-point): 32 s on 16 vCPUs (AMD EPYC).", "HSE06 single point (32 atoms, 6 k-points, cell with vacuum): 24 min on 16 vCPUs (AMD EPYC).", "HSE06 single point, 2 runs (48 atoms, 6 k-points, cell with vacuum): 37 to 41 min each on 32 vCPUs (AMD EPYC).", "Together these used 69 vCPU-hours.", "These runs were for 5 cuts of its faces together."]}}